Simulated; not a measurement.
{"formula": "Ce5AcN6", "space_group": "C2/m", "property": "a calculation that gave no result", "of": {"calculation": "magnetocrystalline anisotropy", "settings": {"functional": "r2SCAN", "self-consistent": false}}, "method": {"name": "magnetocrystalline anisotropy, for the crystal as relaxed in r²SCAN", "program": "dft"}, "notes": ["The remaining notes are on the crystal's structure and ground state.", "r²SCAN leaves the 4f electron of trivalent Ce at the Fermi level, which can make an insulator a metal. A partly filled 4f shell has several states in r²SCAN, and a calculation can end in one that is up to 0.1 eV per atom above the lowest.", "r²SCAN can give a metal moments that are too large, or that the real one lacks, and can choose the wrong order."], "caution": "The crystal's structure or ground state is in some doubt; see the notes after the results.", "structure": {"cell": {"a": 6.317, "b": 10.933, "c": 6.308, "beta": 109.48}, "sites": [["Ce", "2a", 0, 0, 0], ["Ce", "4g", 0, 0.3316, 0], ["Ce", "4h", 0, 0.1663, 0.5], ["Ac", "2d", 0, 0.5, 0.5], ["N", "4i", 0.2321, 0, 0.757], ["N", "8j", 0.2369, 0.1758, 0.2392]], "relaxed_in": "r²SCAN", "starting_structure": "a calculated one from the Alexandria database"}, "ground_state": {"method": "r²SCAN", "program": "dft", "energy_above_hull_meV_per_atom": 23, "magnetic_order": "ferromagnetic", "kind_of_order_is_decided_in_this_method": false}, "notes_on_the_results": {"notes": ["The anisotropy is not settled, since the spins' response to spin–orbit coupling could not be solved.", "The remaining notes are on the crystal's structure and ground state.", "The magnetic order is undecided, since the lowest states are too close to rank with confidence."]}, "run_times": {"this_calculation": ["r²SCAN single point with force-theorem magnetic anisotropy, stopped by an error (12 atoms, 6×6×6 k-mesh, spin-polarised): 1.9 min on 16 vCPUs (Intel Xeon)."]}}